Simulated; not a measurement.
{"formula": "Sr4Au2Zn", "space_group": "R-3m", "property": "relaxed structure and formation energy", "method": {"name": "r²SCAN", "program": "our DFT code", "known_error": "On alloys and other crystals with few anions or none in our tests, it missed measured formation enthalpies by 0.05 eV per atom and volumes by 1.5% on average. Its competing phases and elements may have used any of our builds. Put on one zero, their energies agreed within 0.13 meV per atom in nine of ten, but about one magnetic run in fifty ended in another state."}, "notes": ["A learned potential took the relaxation's first steps, and DFT finished it. No distortion of lower symmetry was looked for, except any that an order of spins or orbitals brings, so the crystal may be unstable against one.", "The values with spin–orbit coupling rest on a further run, with no atom moved. All the others leave it out. In our tests on six compounds, our DFT code and VASP differed by 0.01 eV per atom on average in the coupling's effect on the formation energy.", "The hull is built from a list of measured and predicted phases of these elements, in the same method. Most of those were relaxed by a learned potential and then loosely by DFT, which in a few left the potential's cell as it was.", "In our tests the cohesive energies of 22 transition metals missed by 0.4 eV per atom on average, and a compound carries its elements' errors in proportion.", "The states at the Fermi level are averaged over about 0.1 eV.", "A label such as Sr1 counts that element's sites, in the structure's order.", "The formation energy is relative to fcc Sr (ferromagnetic in r²SCAN, unlike the real metal; the moments lower that metal by about 8 meV per Sr atom), fcc Au and hcp Zn.", "Our list of phases has no other structure of this formula, so none was compared."], "structure": {"cell": {"a": 5.367, "c": 28.332}, "sites": [["Sr", "6c", 0, 0, 0.2055], ["Sr", "6c", 0, 0, 0.3797], ["Au", "6c", 0, 0, 0.09], ["Zn", "3a", 0, 0, 0]], "relaxed_in": "r²SCAN", "before_relaxation": {"source": "a calculated one from the Alexandria database", "space_group": "R-3m", "cell": {"a": 5.367, "c": 29.049}, "sites": [["Sr", "6c", 0, 0, 0.2053], ["Sr", "6c", 0, 0, 0.38], ["Au", "6c", 0, 0, 0.0908], ["Zn", "3a", 0, 0, 0]]}}, "values": {"formation_energy_eV_per_atom": -0.499, "energy_above_hull_meV_per_atom": 54, "cohesive_energy_eV_per_atom": 2.71, "band_gap_eV": 0.0, "states_at_fermi_level_per_eV_per_atom": 0.92, "unenhanced_sommerfeld_coefficient_mJ_per_K2_per_mol_of_atoms": 2.16, "density_g_per_cm3": 5.71, "volume_Å3_per_atom": 33.66, "magnetic_order": "none", "formation_energy_with_spin_orbit_eV_per_atom": -0.511, "band_gap_with_spin_orbit_eV": 0.0, "states_at_fermi_level_with_spin_orbit_per_eV_per_atom": 0.83, "dimensions_of_bonding": 3, "is_polar": false, "nearest_neighbours_Å": {"Au–Zn": 2.55, "Sr–Au": 3.27}, "neighbours": {"Sr1": "4 Au (1 at 3.27 and 3 at 3.28 Å) and 6 Sr (3 at 3.80 and 3 at 3.86 Å)", "Sr2": "3 Au at 3.34 Å, 3 Zn at 3.37 Å and 6 Sr (3 at 3.86 and 3 at 4.06 Å)", "Au": "1 Zn at 2.55 Å and 7 Sr (1 at 3.27, 3 at 3.28 and 3 at 3.34 Å)", "Zn": "2 Au at 2.55 Å (180° apart) and 6 Sr at 3.37 Å"}, "lowest_mixture_of_other_formulas": [{"formula": "Sr2Au", "space_group": "Pbca", "share_of_atoms": 0.429, "formation_energy_eV_per_atom": -0.59, "structure_is_by_analogy": true}, {"formula": "Sr3Au2", "space_group": "R-3", "share_of_atoms": 0.357, "formation_energy_eV_per_atom": -0.693, "structure_is_from": "the Materials Project"}, {"formula": "SrZn2", "space_group": "Imma", "share_of_atoms": 0.214, "formation_energy_eV_per_atom": -0.246, "structure_is_from": "the Materials Project"}], "energy_above_that_mixture_meV_per_atom": 54}, "notes_on_the_results": {"notes": ["No lower state came from starting with parallel or opposed spins."]}, "run_times": {"relaxation_and_ground_state": ["The learned potential PET-MAD, first guess at the structure, which DFT may not use (7 atoms): 11 s on 4 vCPUs (Intel Xeon).", "Our DFT code, r²SCAN single point, 9 runs (7 atoms): from 5 s (196 k-points, light settings) to 30 s (196 k-points, spin-polarised, light settings) on 4 vCPUs, summing to 2.8 min.", "Our DFT code, r²SCAN single point, 2 runs (14 atoms, 98 k-points, spin-polarised, light settings): 11 to 12 s each on 16 vCPUs (AMD EPYC).", "Our DFT code, r²SCAN relaxation (7 atoms, 196 k-points, 5 steps): 24 s on 4 vCPUs (Intel Xeon).", "Our DFT code, r²SCAN single point with band energies (7 atoms, 242 k-points, bands at 98 k-points): 22 s on 4 vCPUs (AMD EPYC).", "Our DFT code, r²SCAN single point with density of states (7 atoms, 100 k-points, 800-point k-mesh for the density of states): 16 s on 4 vCPUs (AMD EPYC).", "Our DFT code, r²SCAN+SOC single point with density of states (7 atoms, 100 k-points, 800-point k-mesh for the density of states): 13 s on 16 vCPUs (AMD EPYC).", "Together these used 26 vCPU-minutes."]}}